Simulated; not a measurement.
{"formula": "Mg3PdAl3Sn2", "space_group": "P-62m", "property": "plasma frequency and Fermi velocity", "method": {"name": "r²SCAN", "program": "The DFT code and BoltzTraP2 26.3.1", "known_error": "In our tests on 28 metals, its plasma frequencies missed the measured ones by 13% in the median and were mostly too high, most of all in the magnets Fe and FeSn, at 1.7 and 2.6 times the measured."}, "notes": ["BoltzTraP2 interpolated the bands from 108 irreducible k-points. The sums over the Fermi surface are at 300 K, without spin–orbit coupling. The plasma frequency is Drude's, unscreened. All electrons are taken to have one mean free path λ, which isn't calculated. Correlations that make electrons heavier are left out.", "The remaining notes are on the crystal's structure and ground state.", "r²SCAN puts grey tin, the reference for Sn, about 0.1 eV per atom too far below white tin, the metal (against the real difference in Mehl et al., arXiv:2010.07168). So a metal's formation energy can be about 0.1 eV too high for each Sn atom, as our fit to measured intermetallics also finds, with a wide scatter. That changes its energy above the hull only where elemental Sn is a competing phase."], "structure": {"cell": {"a": 7.115, "c": 4.096}, "sites": [["Mg", "3f", 0.376, 0, 0], ["Pd", "1a", 0, 0, 0], ["Al", "3g", 0.772, 0, 0.5], ["Sn", "2d", "1/3", "2/3", 0.5]], "relaxed_in": "r²SCAN", "starting_structure": "a guess, made by putting other elements into a known structure and scaling its cell"}, "values": {"plasma_frequency_eV": 4.54, "rms_fermi_velocity_1e5_m_per_s": 9.33, "resistivity_times_mean_free_path_1e-16_ohm_m2": 23.7, "lowest_plasma_frequency_eV": 3.78, "highest_plasma_frequency_eV": 5.77, "resistivity_times_mean_free_path_along_best_axis_1e-16_ohm_m2": 15.5, "resistivity_times_mean_free_path_along_worst_axis_1e-16_ohm_m2": 32.2}, "ground_state": {"method": "r²SCAN", "program": "dft", "energy_above_hull_meV_per_atom": 65, "magnetic_order": "none"}, "notes_on_the_results": {"notes": ["The plasma frequency is 3.78 eV in the ab plane and 5.77 along c, with a root mean square of 4.54. On their own k-mesh, these sums have 0.18 states per eV and atom at the Fermi level.", "The resistivity times λ is 32.2 × 10⁻¹⁶ Ω m² in the ab plane and 15.5 along c, with a harmonic mean of 23.7."]}, "run_times": {"this_property": ["r²SCAN single point with band energies, 2 runs (9 atoms, 360 k-points): 21 s (bands at 48 k-points) and 23 s (bands at 108 k-points) on 4 vCPUs (AMD EPYC).", "r²SCAN single point with band energies (9 atoms, 360 k-points, bands at 320 k-points): 14 s on 16 vCPUs (AMD EPYC).", "BoltzTraP2, band interpolation and Boltzmann transport, 2 runs (9 atoms, 6 bands): 13 s (48 irreducible k-points) and 13 s (108 irreducible k-points) on 4 vCPUs (AMD EPYC).", "Together these used 8.4 vCPU-minutes."]}}